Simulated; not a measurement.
{"formula": "ThFe4P12", "space_group": "Im-3", "property": "elastic stiffness", "method": {"name": "r²SCAN, from the stresses under strains of about 1% with the atoms relaxed, at 0 K", "program": "dft", "known_error": "In our tests of r²SCAN on semiconductors and insulators without moments, the bulk modulus was typically 6% from the measured one (167 crystals), and the shear modulus 4%, mostly too high (57)."}, "notes": ["The constants are the independent ones, in Voigt's notation.", "The first three moduli are a polycrystal's, as Hill's means of Reuss's and Voigt's bounds, and they give the sound speeds and the Debye temperature. The hydrostatic bulk modulus is a single crystal's, in the limit of zero pressure. The minimum conductivity is Cahill's estimate of what vibrations alone would carry in the same solid fully disordered, at high temperature, and isn't the crystal's.", "An elastically stable crystal can still have unstable vibrations.", "The values leave out spin–orbit coupling."], "values": {"bulk_modulus_GPa": 171, "shear_modulus_GPa": 151, "young_modulus_GPa": 350, "poisson_ratio": 0.16, "elastically_stable": true, "elastic_constants_GPa": {"C11": 385, "C12": 64.6, "C44": 145}, "density_g_per_cm3": 5.83, "hydrostatic_bulk_modulus_GPa": 171, "bulk_modulus_bounds_GPa": [171, 171], "shear_modulus_bounds_GPa": [150, 151], "universal_anisotropy_index": 0.01, "bulk_over_shear_modulus": 1.14, "young_moduli_along_x_y_z_GPa": [367, 367, 367], "linear_compressibilities_along_x_y_z_per_TPa": [1.94, 1.94, 1.94], "longitudinal_sound_speed_km_per_s": 7.99, "transverse_sound_speed_km_per_s": 5.08, "mean_sound_speed_km_per_s": 5.59, "debye_temperature_K": 693, "minimum_lattice_thermal_conductivity_W_per_m_K": 1.8}, "structure": {"cell": {"a": 7.781}, "sites": [["Th", "2a", 0, 0, 0], ["Fe", "8c", 0.25, 0.25, 0.25], ["P", "24g", 0, 0.1517, 0.3516]], "relaxed_in": "r²SCAN", "starting_structure": "a measured one from the Crystallography Open Database"}, "ground_state": {"method": "r²SCAN", "program": "dft", "energy_above_hull_meV_per_atom": 0, "magnetic_order": "none"}, "notes_on_the_results": {"notes": ["The remaining notes are on the crystal's structure and ground state.", "At its size, the gap in r²SCAN is typically 20 to 40% too narrow, by our tests, and can be under half the real one."]}, "run_times": {"this_property": ["r²SCAN relaxation in a fixed cell for the elastic constants, 2 runs (17 atoms, 6×6×6 k-mesh, 4 steps): 25 to 28 s each on 16 vCPUs (AMD EPYC)."]}}